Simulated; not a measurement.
{"series": "Wet etching by HF, with 3 further water molecules: B(OH)₂ bound to a bridge", "what_changes": "the group that leaves", "about": "These values are gathered from the members' own records, and the series may have further members that aren't given here. A pair of members is compared in the methods that have both. The methods disagree on it if two put it in opposite orders, each by more than any stated margin, and it's otherwise too close to tell if one is within that margin. Signs are counted likewise. A percentage is null where the mean size is within the margin. Agreement between methods doesn't show that they're right.", "quantities": [{"quantity": "the free-energy barrier at 25 °C, in kJ/mol, as the largest rise from the separate reactants, their complex or an intermediate", "methods_and_checks": ["Each cluster is a free molecule, whose name gives the bond that breaks after a dash, or as atoms 1 and 2 of its SMILES, and one step's rate isn't a film's etch rate. The functionals' values are def2-TZVPD single points by PySCF 2.15.1, in SMD water unless another continuum is named, on B3LYP-D4's structures, which a learned potential proposed, and with B3LYP-D4's vibrations. Any CCSD(T) is Psi4 1.11's DLPNO, with MP2's correction to the basis limit and ωB97M-V's solvation. The separate reactants are the cluster alone, and the etchant with its waters, each at 1 mol/L but for water, which is pure. Every method's barrier is along the path whose top is the lowest found by ωB97M-V, though it may start from a minimum beside that path, and every method's highest free energy is on that same path, which needn't be the lowest by the other methods. These calculations missed their check against measurements. ωB97M-V's barriers are 13 kJ/mol (17%) off on average for molecules in water, and order 49 of 53 clearly different pairs rightly, but its differences are about as far off as the measured ones are large. Against films' etch rates it's 27 kJ/mol (30%) off for Si, Ge and their compounds, and 44 (54%) too low for metals' oxides. It orders only 24 of 35 clear pairs of films rightly, and wrongly makes nitride faster than silica in dilute HF, and Ge slower than Si in H₂O₂."], "members": [{"member": "B(OH)₂–OB(OH)₂", "note": "Associative.", "ωB97M-V": 49.0, "PBE0-D3(BJ)": 50.3, "r²SCAN-D4": 41.8, "LC-ωPBE-D3(BJ)": 52.6, "CCSD(T)": 57.5, "ωB97M-V in C-PCM": 51.4}, {"member": "B(OH)₂–OSi(OH)₃", "note": "Associative.", "ωB97M-V": 50.6, "PBE0-D3(BJ)": 47.3, "r²SCAN-D4": 41.0, "LC-ωPBE-D3(BJ)": 52.5, "CCSD(T)": 60.1, "ωB97M-V in C-PCM": 50.1}, {"member": "B(OH)₂–OPO(OH)₂", "note": "Associative.", "ωB97M-V": 30.9, "PBE0-D3(BJ)": 33.4, "r²SCAN-D4": 24.8, "LC-ωPBE-D3(BJ)": 29.4, "CCSD(T)": 40.1, "ωB97M-V in C-PCM": 38.9}, {"member": "B(OH)₂–NHSiH₃", "note": "Associative.", "ωB97M-V": 72.1, "PBE0-D3(BJ)": 73.7, "r²SCAN-D4": 66.4, "LC-ωPBE-D3(BJ)": 72.7, "CCSD(T)": 82.3, "ωB97M-V in C-PCM": 80.4}, {"member": "B(OH)₂–NHBH₂", "note": "Associative.", "ωB97M-V": 68.9, "PBE0-D3(BJ)": 63.9, "r²SCAN-D4": 57.2, "LC-ωPBE-D3(BJ)": 65.2, "CCSD(T)": 73.9, "ωB97M-V in C-PCM": 71.8}], "agreement": {"margin": 4.0, "all methods": {"on_each_member's_sign": {"agree": 5, "disagree": 0}, "on_each_pair's_order": {"agree": 8, "disagree": 0, "too_close_to_tell": 2}}, "PBE0-D3(BJ) against ωB97M-V": {"on_each_member's_sign": {"agree": 5, "disagree": 0}, "on_each_pair's_order": {"agree": 8, "disagree": 0, "too_close_to_tell": 2}, "mean_difference": -0.58, "mean_absolute_difference_as_percent_of_the_mean_size": 5.0, "mean_absolute_difference_in_changes_between_members_as_percent_of_their_mean_size": 19.5}, "r²SCAN-D4 against ωB97M-V": {"on_each_member's_sign": {"agree": 5, "disagree": 0}, "on_each_pair's_order": {"agree": 8, "disagree": 0, "too_close_to_tell": 2}, "mean_difference": -8.06, "mean_absolute_difference_as_percent_of_the_mean_size": 14.8, "mean_absolute_difference_in_changes_between_members_as_percent_of_their_mean_size": 15.2}, "LC-ωPBE-D3(BJ) against ωB97M-V": {"on_each_member's_sign": {"agree": 5, "disagree": 0}, "on_each_pair's_order": {"agree": 8, "disagree": 0, "too_close_to_tell": 2}, "mean_difference": 0.18, "mean_absolute_difference_as_percent_of_the_mean_size": 4.2, "mean_absolute_difference_in_changes_between_members_as_percent_of_their_mean_size": 17.6}, "CCSD(T) against ωB97M-V": {"on_each_member's_sign": {"agree": 5, "disagree": 0}, "on_each_pair's_order": {"agree": 8, "disagree": 0, "too_close_to_tell": 2}, "mean_difference": 8.48, "mean_absolute_difference_as_percent_of_the_mean_size": 15.6, "mean_absolute_difference_in_changes_between_members_as_percent_of_their_mean_size": 11.1}, "ωB97M-V in C-PCM against ωB97M-V": {"on_each_member's_sign": {"agree": 5, "disagree": 0}, "on_each_pair's_order": {"agree": 8, "disagree": 0, "too_close_to_tell": 2}, "mean_difference": 4.22, "mean_absolute_difference_as_percent_of_the_mean_size": 8.1, "mean_absolute_difference_in_changes_between_members_as_percent_of_their_mean_size": 22.7}}}, {"quantity": "the path's highest free energy above the separate reactants at 25 °C, in kJ/mol", "methods_and_checks": ["Each cluster is a free molecule, whose name gives the bond that breaks after a dash, or as atoms 1 and 2 of its SMILES, and one step's rate isn't a film's etch rate. The functionals' values are def2-TZVPD single points by PySCF 2.15.1, in SMD water unless another continuum is named, on B3LYP-D4's structures, which a learned potential proposed, and with B3LYP-D4's vibrations. Any CCSD(T) is Psi4 1.11's DLPNO, with MP2's correction to the basis limit and ωB97M-V's solvation. The separate reactants are the cluster alone, and the etchant with its waters, each at 1 mol/L but for water, which is pure. Every method's barrier is along the path whose top is the lowest found by ωB97M-V, though it may start from a minimum beside that path, and every method's highest free energy is on that same path, which needn't be the lowest by the other methods. These calculations missed their check against measurements. ωB97M-V's barriers are 13 kJ/mol (17%) off on average for molecules in water, and order 49 of 53 clearly different pairs rightly, but its differences are about as far off as the measured ones are large. Against films' etch rates it's 27 kJ/mol (30%) off for Si, Ge and their compounds, and 44 (54%) too low for metals' oxides. It orders only 24 of 35 clear pairs of films rightly, and wrongly makes nitride faster than silica in dilute HF, and Ge slower than Si in H₂O₂."], "members": [{"member": "B(OH)₂–OB(OH)₂", "ωB97M-V": 49.0, "PBE0-D3(BJ)": 50.3, "r²SCAN-D4": 41.8, "LC-ωPBE-D3(BJ)": 52.6, "CCSD(T)": 57.5, "ωB97M-V in C-PCM": 51.4}, {"member": "B(OH)₂–OSi(OH)₃", "ωB97M-V": 50.6, "PBE0-D3(BJ)": 47.3, "r²SCAN-D4": 41.0, "LC-ωPBE-D3(BJ)": 52.5, "CCSD(T)": 60.1, "ωB97M-V in C-PCM": 50.1}, {"member": "B(OH)₂–OPO(OH)₂", "ωB97M-V": 28.0, "PBE0-D3(BJ)": 21.6, "r²SCAN-D4": 12.7, "LC-ωPBE-D3(BJ)": 25.6, "CCSD(T)": 40.1, "ωB97M-V in C-PCM": 34.1}, {"member": "B(OH)₂–NHSiH₃", "ωB97M-V": 72.1, "PBE0-D3(BJ)": 73.7, "r²SCAN-D4": 66.4, "LC-ωPBE-D3(BJ)": 72.7, "CCSD(T)": 82.3, "ωB97M-V in C-PCM": 80.4}, {"member": "B(OH)₂–NHBH₂", "ωB97M-V": 68.9, "PBE0-D3(BJ)": 63.9, "r²SCAN-D4": 57.2, "LC-ωPBE-D3(BJ)": 65.2, "CCSD(T)": 73.9, "ωB97M-V in C-PCM": 71.8}], "agreement": {"margin": 4.0, "all methods": {"on_each_member's_sign": {"agree": 5, "disagree": 0}, "on_each_pair's_order": {"agree": 8, "disagree": 0, "too_close_to_tell": 2}}, "PBE0-D3(BJ) against ωB97M-V": {"on_each_member's_sign": {"agree": 5, "disagree": 0}, "on_each_pair's_order": {"agree": 8, "disagree": 0, "too_close_to_tell": 2}, "mean_difference": -2.36, "mean_absolute_difference_as_percent_of_the_mean_size": 6.6, "mean_absolute_difference_in_changes_between_members_as_percent_of_their_mean_size": 20.6}, "r²SCAN-D4 against ωB97M-V": {"on_each_member's_sign": {"agree": 5, "disagree": 0}, "on_each_pair's_order": {"agree": 8, "disagree": 0, "too_close_to_tell": 2}, "mean_difference": -9.9, "mean_absolute_difference_as_percent_of_the_mean_size": 18.4, "mean_absolute_difference_in_changes_between_members_as_percent_of_their_mean_size": 21.9}, "LC-ωPBE-D3(BJ) against ωB97M-V": {"on_each_member's_sign": {"agree": 5, "disagree": 0}, "on_each_pair's_order": {"agree": 8, "disagree": 0, "too_close_to_tell": 2}, "mean_difference": 0.0, "mean_absolute_difference_as_percent_of_the_mean_size": 4.5, "mean_absolute_difference_in_changes_between_members_as_percent_of_their_mean_size": 17.5}, "CCSD(T) against ωB97M-V": {"on_each_member's_sign": {"agree": 5, "disagree": 0}, "on_each_pair's_order": {"agree": 8, "disagree": 0, "too_close_to_tell": 2}, "mean_difference": 9.06, "mean_absolute_difference_as_percent_of_the_mean_size": 16.9, "mean_absolute_difference_in_changes_between_members_as_percent_of_their_mean_size": 14.7}, "ωB97M-V in C-PCM against ωB97M-V": {"on_each_member's_sign": {"agree": 5, "disagree": 0}, "on_each_pair's_order": {"agree": 8, "disagree": 0, "too_close_to_tell": 2}, "mean_difference": 3.84, "mean_absolute_difference_as_percent_of_the_mean_size": 7.5, "mean_absolute_difference_in_changes_between_members_as_percent_of_their_mean_size": 19.7}}}, {"quantity": "the free energy of the whole reaction with the neutral reagent, between separate molecules with no explicit water at 25 °C, in kJ/mol", "methods_and_checks": ["Each cluster is a free molecule, whose name gives the bond that breaks after a dash, or as atoms 1 and 2 of its SMILES, and one step's rate isn't a film's etch rate. The functionals' values are def2-TZVPD single points by PySCF 2.15.1, in SMD water unless another continuum is named, on B3LYP-D4's structures, which a learned potential proposed, and with B3LYP-D4's vibrations. Any CCSD(T) is Psi4 1.11's DLPNO, with MP2's correction to the basis limit and ωB97M-V's solvation. The separate reactants are the cluster alone, and the etchant with its waters, each at 1 mol/L but for water, which is pure.", "Against eight measured equilibria, ωB97M-V's net reactions are 28 kJ/mol (109%) too favourable for the four in which HF replaces a borate's OH, and 6 (47%) off on average for the rest.", "Against the NBS tables (Wagman et al., J. Phys. Chem. Ref. Data 11, Suppl. 2, 1982), ωB97M-V in SMD hydrates a lone HF 14 kJ/mol (43%) too weakly, and a water 4 kJ/mol (16%) too strongly, which by itself makes the side with HF too high."], "members": [{"member": "B(OH)₂–OB(OH)₂", "ωB97M-V": -32.9, "PBE0-D3(BJ)": -32.8, "r²SCAN-D4": -35.3, "LC-ωPBE-D3(BJ)": -33.2, "CCSD(T)": -31.3, "ωB97M-V in C-PCM": -27.8}, {"member": "B(OH)₂–OSi(OH)₃", "ωB97M-V": -24.8, "PBE0-D3(BJ)": -24.6, "r²SCAN-D4": -27.4, "LC-ωPBE-D3(BJ)": -23.5, "CCSD(T)": -23.3, "ωB97M-V in C-PCM": -20.8}, {"member": "B(OH)₂–OPO(OH)₂", "ωB97M-V": -31.6, "PBE0-D3(BJ)": -31.7, "r²SCAN-D4": -34.8, "LC-ωPBE-D3(BJ)": -30.9, "CCSD(T)": -30.0, "ωB97M-V in C-PCM": -28.8}, {"member": "B(OH)₂–NHSiH₃", "ωB97M-V": -40.6, "PBE0-D3(BJ)": -38.4, "r²SCAN-D4": -44.7, "LC-ωPBE-D3(BJ)": -37.2, "CCSD(T)": -38.1, "ωB97M-V in C-PCM": -41.1}, {"member": "B(OH)₂–NHBH₂", "ωB97M-V": -60.4, "PBE0-D3(BJ)": -58.0, "r²SCAN-D4": -64.5, "LC-ωPBE-D3(BJ)": -58.8, "CCSD(T)": -57.8, "ωB97M-V in C-PCM": -61.8}], "agreement": {"margin": 4.0, "all methods": {"on_each_member's_sign": {"agree": 5, "disagree": 0}, "on_each_pair's_order": {"agree": 8, "disagree": 0, "too_close_to_tell": 2}}, "PBE0-D3(BJ) against ωB97M-V": {"on_each_member's_sign": {"agree": 5, "disagree": 0}, "on_each_pair's_order": {"agree": 9, "disagree": 0, "too_close_to_tell": 1}, "mean_difference": 0.96, "mean_absolute_difference_as_percent_of_the_mean_size": 2.6, "mean_absolute_difference_in_changes_between_members_as_percent_of_their_mean_size": 8.9}, "r²SCAN-D4 against ωB97M-V": {"on_each_member's_sign": {"agree": 5, "disagree": 0}, "on_each_pair's_order": {"agree": 9, "disagree": 0, "too_close_to_tell": 1}, "mean_difference": -3.28, "mean_absolute_difference_as_percent_of_the_mean_size": 8.6, "mean_absolute_difference_in_changes_between_members_as_percent_of_their_mean_size": 6.1}, "LC-ωPBE-D3(BJ) against ωB97M-V": {"on_each_member's_sign": {"agree": 5, "disagree": 0}, "on_each_pair's_order": {"agree": 8, "disagree": 0, "too_close_to_tell": 2}, "mean_difference": 1.34, "mean_absolute_difference_as_percent_of_the_mean_size": 3.8, "mean_absolute_difference_in_changes_between_members_as_percent_of_their_mean_size": 10.3}, "CCSD(T) against ωB97M-V": {"on_each_member's_sign": {"agree": 5, "disagree": 0}, "on_each_pair's_order": {"agree": 9, "disagree": 0, "too_close_to_tell": 1}, "mean_difference": 1.96, "mean_absolute_difference_as_percent_of_the_mean_size": 5.1, "mean_absolute_difference_in_changes_between_members_as_percent_of_their_mean_size": 3.9}, "ωB97M-V in C-PCM against ωB97M-V": {"on_each_member's_sign": {"agree": 5, "disagree": 0}, "on_each_pair's_order": {"agree": 9, "disagree": 0, "too_close_to_tell": 1}, "mean_difference": 2.0, "mean_absolute_difference_as_percent_of_the_mean_size": 7.3, "mean_absolute_difference_in_changes_between_members_as_percent_of_their_mean_size": 21.8}}}]}